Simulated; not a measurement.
{"series": "Pt adatoms on faces of Ag", "what_changes": "the face", "about": "These values are gathered from the members' own records, and the series may have further members that aren't given here. A pair of members is compared in the methods that have both. The methods disagree on it if two put it in opposite orders, each by more than any stated margin, and it's otherwise too close to tell if one is within that margin. Signs are counted likewise. A percentage is null where the mean size is within the margin. Agreement between methods doesn't show that they're right.", "quantities": [{"quantity": "barrier for hopping, in the easiest direction, in eV", "methods_and_checks": ["Plane-wave PAW in the DFT code. Sites and paths were searched on a learned potential that was corrected to each member's first method, and were converged in every semilocal one, while any hybrid's values are single points. A barrier for hopping is the highest saddle on the lowest route that was found from the adatom's lowest site to a copy of it, less that site's energy. On flat faces, mostly of metals, r²SCAN+rVV10's barriers have a median error of 26% against 87 measurements, which misses our mark of 20%."], "members": [{"member": "Ag(100)", "r²SCAN+rVV10": 1.121, "PBEsol": 1.145, "RPBE": 0.966}, {"member": "Ag(111)", "r²SCAN+rVV10": 0.052, "PBEsol": 0.059, "RPBE": 0.044}], "agreement": {"margin": 0.02, "all methods": {"on_each_member's_sign": {"agree": 2, "disagree": 0}, "on_each_pair's_order": {"agree": 1, "disagree": 0}}, "PBEsol against r²SCAN+rVV10": {"on_each_member's_sign": {"agree": 2, "disagree": 0}, "on_each_pair's_order": {"agree": 1, "disagree": 0}, "mean_difference": 0.0155, "mean_absolute_difference_as_percent_of_the_mean_size": 2.6, "mean_absolute_difference_in_changes_between_members_as_percent_of_their_mean_size": 1.6}, "RPBE against r²SCAN+rVV10": {"on_each_member's_sign": {"agree": 2, "disagree": 0}, "on_each_pair's_order": {"agree": 1, "disagree": 0}, "mean_difference": -0.0815, "mean_absolute_difference_as_percent_of_the_mean_size": 13.9, "mean_absolute_difference_in_changes_between_members_as_percent_of_their_mean_size": 13.8}}}, {"quantity": "barrier for exchange with a surface atom, in eV", "methods_and_checks": ["Plane-wave PAW in the DFT code. Sites and paths were searched on a learned potential that was corrected to each member's first method, and were converged in every semilocal one, while any hybrid's values are single points. In an exchange the adatom takes a surface atom's place, and that atom becomes the adatom. On flat faces, mostly of metals, r²SCAN+rVV10's barriers have a median error of 26% against 87 measurements, which misses our mark of 20%."], "members": [{"member": "Ag(100)", "r²SCAN+rVV10": 0.456, "PBEsol": 0.513, "RPBE": 0.357}, {"member": "Ag(110)", "note": "Its own record lists a doubt, and the adatom is only metastable on the surface. A rearranged structure has an adsorption energy of -5.54 eV in r²SCAN+rVV10.", "r²SCAN+rVV10": 0.258, "PBEsol": 0.306, "RPBE": 0.237}], "agreement": {"margin": 0.02, "all methods": {"on_each_member's_sign": {"agree": 2, "disagree": 0}, "on_each_pair's_order": {"agree": 1, "disagree": 0}}, "PBEsol against r²SCAN+rVV10": {"on_each_member's_sign": {"agree": 2, "disagree": 0}, "on_each_pair's_order": {"agree": 1, "disagree": 0}, "mean_difference": 0.0525, "mean_absolute_difference_as_percent_of_the_mean_size": 14.7, "mean_absolute_difference_in_changes_between_members_as_percent_of_their_mean_size": 4.5}, "RPBE against r²SCAN+rVV10": {"on_each_member's_sign": {"agree": 2, "disagree": 0}, "on_each_pair's_order": {"agree": 1, "disagree": 0}, "mean_difference": -0.06, "mean_absolute_difference_as_percent_of_the_mean_size": 16.8, "mean_absolute_difference_in_changes_between_members_as_percent_of_their_mean_size": 39.4}}}, {"quantity": "adsorption energy, in eV", "methods_and_checks": ["Plane-wave PAW in the DFT code. Sites and paths were searched on a learned potential that was corrected to each member's first method, and were converged in every semilocal one, while any hybrid's values are single points. An adsorption energy is from the clean slab and the free atom, and is negative where the atom binds. Against 26 measured adsorption energies of metal atoms, nearly all on metals, r²SCAN+rVV10's median error is 26% (0.53 eV; always guessing the measured median gives 15%), and it binds too strongly in 21. That misses our mark of 10%."], "members": [{"member": "Ag(100)", "r²SCAN+rVV10": -4.664, "PBEsol": -4.878, "RPBE": -3.691}, {"member": "Ag(110)", "note": "Its own record lists a doubt, and the adatom is only metastable on the surface. A rearranged structure has an adsorption energy of -5.54 eV in r²SCAN+rVV10.", "r²SCAN+rVV10": -5.122, "PBEsol": -5.323, "RPBE": -4.003}, {"member": "Ag(111)", "r²SCAN+rVV10": -4.042, "PBEsol": -4.244, "RPBE": -3.191}], "agreement": {"margin": 0.02, "all methods": {"on_each_member's_sign": {"agree": 3, "disagree": 0}, "on_each_pair's_order": {"agree": 3, "disagree": 0}}, "PBEsol against r²SCAN+rVV10": {"on_each_member's_sign": {"agree": 3, "disagree": 0}, "on_each_pair's_order": {"agree": 3, "disagree": 0}, "mean_difference": -0.206, "mean_absolute_difference_as_percent_of_the_mean_size": 4.5, "mean_absolute_difference_in_changes_between_members_as_percent_of_their_mean_size": 1.2}, "RPBE against r²SCAN+rVV10": {"on_each_member's_sign": {"agree": 3, "disagree": 0}, "on_each_pair's_order": {"agree": 3, "disagree": 0}, "mean_difference": 0.981, "mean_absolute_difference_as_percent_of_the_mean_size": 21.3, "mean_absolute_difference_in_changes_between_members_as_percent_of_their_mean_size": 24.8}}}]}